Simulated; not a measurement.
{"formula": "Be2B", "space_group": "Fm-3m", "property": "the bulk modulus, at the volume where the RPA's energy is least", "method": {"name": "the RPA on the bulk modulus, starting from the crystal as relaxed in r²SCAN", "program": "our DFT code", "by_quantity": ["bulk modulus: RPA"], "in_general": "Exact exchange plus correlation in the random-phase approximation (RPA), on r²SCAN's orbitals, at five volumes, without vibrations. The ground state's own method gives the curve's shape. Against measurements listed by Goldzak et al. (2022) and Levämäki et al. (2014), it missed on average by 2% for seven simple insulators, 4% for ten nonmagnetic transition metals and 7% for five soft metals. r²SCAN missed by 3, 8 and 6%. VASP gives the exchange and correlation energies, or our DFT code for a soft metal, and in a check the other repeats them. Our own scripts choose the cells, combine and extrapolate the runs, and fit the curve.", "caveats": ["The error is judged from the energies' scatter and their changes with the settings, and from the error of the volume, on which a modulus depends steeply. It leaves out the RPA's own error."]}, "notes": ["Our DFT code calculated the energy by the RPA, with exact exchange, on r²SCAN's orbitals, at 6.51, 7.20, 7.96, 8.79 and 9.72 Å³ per atom.", "The error is judged from the energies' scatter and their changes with the settings, and from the error of the volume, on which a modulus depends steeply. It leaves out the RPA's own error. The calculations went as far as 216 k-points."], "values": {"bulk_modulus_by_the_RPA_in_GPa": 146}, "structure": {"cell": {"a": 4.571}, "sites": [["Be", "8c", 0.25, 0.25, 0.25], ["B", "4a", 0, 0, 0]], "relaxed_in": "r²SCAN", "starting_structure": "a measured one from the Crystallography Open Database"}, "notes_on_the_results": {"notes": ["Bulk modulus by the RPA: 146 ± 6 GPa, at zero pressure and without vibrations. That is at 7.95 Å³ per atom, where its energy is least.", "From the same cells r²SCAN gives 147 GPa, at its own 7.96 Å³ per atom. The two methods' own moduli differ by no more than the error, so this doesn't settle which is the larger.", "At those volumes the RPA's energy lies 158, 37, 0, 35 and 133 meV per atom above the lowest of them, and r²SCAN's figures are 160, 38, 0, 35 and 133.", "r²SCAN's curve is scaled and tilted to fit the RPA's energies, which scatter about it by 0.2 meV per atom. The symmetry is kept, so nothing here tests whether the crystal is stable."], "on_the_method": {"uncertainty_of_the_calculation": {"bulk modulus": "6 GPa"}}}, "run_times": {"this_calculation": ["Our DFT code, r²SCAN relaxation in a fixed cell, 5 runs (3 atoms, 21×21×21 k-mesh, 1 step): 4 to 6 s each on 4 vCPUs (Intel Xeon), summing to 25 s.", "Our DFT code, RPA@r²SCAN total energy at reduced cutoffs with its ground state, 10 runs (3 atoms, 200 eV response cutoff): from 8 s (4×4×4 k-mesh, 49 empty bands) to 3.5 min (6×6×6 k-mesh, 54 empty bands) on 16 vCPUs, summing to 10 min.", "Our DFT code, r²SCAN single point, 5 runs (3 atoms, 19×19×19 k-mesh, 800 eV cutoff): 3 to 4 s each on 4 vCPUs (Intel Xeon), summing to 18 s.", "Our DFT code, RPA@r²SCAN total energy with its ground state, 5 runs (3 atoms, 4×4×4 k-mesh, 400 eV response cutoff): from 8 s (139 empty bands) to 17 s (187 empty bands) on 16 vCPUs, summing to 66 s.", "Together these used 3.1 vCPU-hours."]}}